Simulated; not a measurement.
{"fragment": "SiI3CH2CHCH2", "formula": "SiC3H5I3", "face": "CoSi(100)", "about": "Part of a network of reactions for the thermal atomic layer deposition of CoSi on itself. The slab was cut from the crystal at rev-vdW-DF2's lattice (a = 4.419 Å), and is 7.5 Å thick, with its lowest 50% of atoms held and Co and Si outermost. In rev-vdW-DF2 it had the lowest surface energy, by only 1 to 3%, of 29 endings of 6 low-index faces that aren't polar, each in its smallest cell, at chemical potentials midway between those of the film's equilibria with its two neighbouring solids. In rev-vdW-DF2's tests of this slab with Cl, CO and an adatom, a finer k-mesh than the energies' moved an energy of adsorption by up to 0.008 eV (0.5%), a wider cell (where the site was the same) by 0.005 eV (0.3%), and more held layers by 0.01 eV (0.7%), where the percentages are of those energies' mean size. The clean slab has no moment in rev-vdW-DF2, but r²SCAN+rVV10 has a magnetic state that is 20 meV an atom lower, which isn't used.", "method": "Plane-wave PAW DFT. rev-vdW-DF2 made the structures and vibrations, from starts that learned potentials proposed, and r²SCAN+rVV10, optB88-vdW and RPBE are single points on those structures. optB88-vdW is close kin to rev-vdW-DF2, so their agreement shows little, and RPBE has no dispersion, so it binds large fragments too weakly. A star marks what is adsorbed. Each fragment is alone in its cell on a clean face, where a film that grows is crowded and rough. Energies are electronic, with no zero-point energy unless they say so. The slab is Co48Si48, with its lowest 48 atoms held, in a cell of 1.17 nm² by 27.5 Å, with a dipole correction. Its k-mesh is 2×2 shifted for structures and 3×3 for energies, which are extrapolated from a Gaussian smearing of 0.2 eV. Each energy had a search for lower electronic states. rev-vdW-DF2's also tested for a magnet, and the other methods have spin only where it found one. Free molecules and solids were relaxed in rev-vdW-DF2 too, in cells and meshes of their own, and each method has one cutoff for them and the slab. Atoms count as bonded within 1.22 times the sum of their covalent radii plus 0.1 Å, and hollows of different stacking aren't told apart. Wavenumbers are with the slab held still, so by the reduced mass the stretch of a bond to one of its atoms is too low, by up to about half where that atom is much the lighter.", "search": "The learned potential PET-MAD relaxed 112 starts, which were made by bringing the free molecule down onto the face, so a form that lies behind a barrier isn't among them. It then tried 96 changes to the lowest. Another learned potential relaxed 144 more starts. DFT relaxed 4 of the proposed structures.", "known_errors": ["Against 9 binding energies of H, O and small molecules on Ru, Rh and Ir, derived from measurements, the mean absolute error was 0.33 eV (29% of the mean size) in rev-vdW-DF2, 0.49 (43%) in r²SCAN+rVV10, 0.33 (29%) in optB88-vdW and 0.29 (25%) in RPBE. In rev-vdW-DF2, all of them were too strong. RPBE's error is mostly that of NH₃ and two alkanes, which it binds too weakly or not at all. In rev-vdW-DF2, 7 differences between them of over 0.2 eV (0.61 on average) were 25% off, and 100% had the right sign. So rev-vdW-DF2 missed our pass mark (0.2 eV and 25%, with differences under 50% off and 85% right in sign). Trends between faces are barely tested. No measured case had a halogen, a precursor or a large ligand, or was on Mo or a compound.", "A random 75 early fragments were searched again, about three times as hard and from another seed. In rev-vdW-DF2 that found a state over 0.1 eV lower (3% of a mean formation energy) in 6 of them, by at most 0.8 eV. The larger ones among them had had about 50 to 65 starts on PET-MAD, where later ones have 112."], "first_starts_that_became_something_else_on_PET-MAD": {"SiI2CH2CHCH2* + I*": 1}, "adsorption_energy_eV": {"reaction": "SiI3CH2CHCH2(g) → SiI3CH2CHCH2*", "rev-vdW-DF2": -2.4, "r²SCAN+rVV10": -2.66, "optB88-vdW": -2.36, "RPBE": -0.53, "range": "2.13 eV, 107% of their mean size (0.30 eV without RPBE)", "signs": "agree"}, "formation_energy_eV": {"reaction": "3 CH4(g) + SiH4(g) + 3 HI(g) → SiI3CH2CHCH2* + 7 H2(g)", "rev-vdW-DF2": -1.6, "r²SCAN+rVV10": -1.58, "optB88-vdW": -1.65, "RPBE": 0.95, "range": "2.60 eV, 180% of their mean size (0.07 eV without RPBE)", "signs": "differ, but only by RPBE's"}, "desorption": {"about": "Whole, by detailed balance with an ideal gas, assuming that every collision sticks with no barrier, on 15 sites a nm². It may react sooner. The adsorbate's atoms vibrate harmonically on a rigid slab, with imaginary modes and those under 50 cm⁻¹ raised to that, which understates the entropy of what is loosely bound.", "°C": [200, 300, 400], "rev-vdW-DF2_zero_point_change_on_adsorbing_eV": 0.01, "free_energy_of_adsorption_at_10_Pa_eV": {"rev-vdW-DF2": [-0.82, -0.49, -0.17], "r²SCAN+rVV10": [-1.07, -0.75, -0.43], "optB88-vdW": [-0.77, -0.45, -0.13]}, "log10_rate_constant_per_s": {"rev-vdW-DF2": [-5.1, -0.8, 2.2], "r²SCAN+rVV10": [-7.8, -3.0, 0.3], "optB88-vdW": [-4.6, -0.4, 2.5], "range": [3.2, 2.6, 2.2]}, "unbound_at_this_structure_or_too_weakly_bound_for_a_rate_in": ["RPBE"]}, "in_rev-vdW-DF2": {"bonded": "C to 1 Co (×2); I to 1 Co (×2)", "bonds_to_the_slab_Å": {"C1–Co(s)": [2.03], "C4–Co(s)": [2.14], "I10–Co(s)": [2.58], "I12–Co(s)": [2.61]}, "own_bonds_Å": {"C1–C4": 1.43, "C4–C6": 1.53, "C6–Si9": 1.9, "Si9–I10": 2.52, "Si9–I11": 2.47, "Si9–I12": 2.54}, "bader_charge_e": -0.13, "bader_charges_e": {"C1": -0.14, "C4": -0.16, "C6": -0.7, "Si9": 1.75, "I10": -0.3, "I11": -0.45, "I12": -0.3}, "work_function_eV": {"clean": 4.79, "with_it": 4.1}, "d_band_centre_of_the_bonded_atoms_when_clean_eV": -1.05, "largest_move_of_a_slab_atom_Å": 0.24, "wavenumbers_cm-1": "24 29 38 47 62 68 85 101 107 111 153 228 256 295 339 359 404 476 671 704 737 874 905 940 1067 1107 1151 1202 1326 1375 1429 2856 2933 2981 3015 3068", "poses_and_their_eV_above_it_on_the_structures_mesh": [["C to 1 Co (×2); I to 1 Co (×2)", 0.0], ["C to 1 Co (×2); I to 1 Co (×2)", 0.11], ["C to 1 Co (×2); I to 1 Co (×2)", 0.17], ["C to 1 Co; C to 1 Si; I to 1 Co (×2)", 0.52]], "structure_Å": "C1 0.00 0.00 2.11; H2 0.52 0.94 2.32; H3 -1.03 -0.04 2.48; C4 0.74 -1.22 2.08; H5 1.82 -1.11 2.24; C6 0.12 -2.50 2.65; H7 -0.49 -2.25 3.54; H8 -0.55 -3.01 1.94; Si9 1.32 -3.82 3.30; I10 3.70 -3.39 2.59; I11 1.32 -3.83 5.77; I12 0.66 -6.19 2.64; Co(s) 0.32 -0.40 0.15; Co(s) 3.46 -3.48 0.03; Co(s) 0.36 -6.55 0.07"}, "run_times": ["a search for a fragment's poses with the learned potential PET-MAD (108 atoms): 1,399 s on 16 vCPUs (Intel Xeon).", "relaxations with a learned potential, and not DFT (108 atoms): 35 s on one shared H100.", "rev-vdW-DF2 relaxation of a slab, 5 runs (96 to 108 atoms): 26 to 261 s each on 16 vCPUs (AMD EPYC).", "rev-vdW-DF2 single point on a slab, with a search for lower electronic states, 3 runs (96 to 108 atoms): 41 to 657 s each on 16 vCPUs (AMD EPYC).", "r²SCAN+rVV10 single point on a slab, with a search for lower electronic states, 2 runs (96 to 108 atoms): 247 to 277 s each on 16 vCPUs (AMD EPYC).", "optB88-vdW single point on a slab, with a search for lower electronic states, 2 runs (96 to 108 atoms): 72 to 97 s each on 16 vCPUs (AMD EPYC).", "RPBE single point on a slab, with a search for lower electronic states, 2 runs (96 to 108 atoms): 42 to 64 s each on 16 vCPUs (AMD EPYC).", "rev-vdW-DF2 force constants of an adsorbate by finite differences in the DFT code, 2 runs (108 atoms): 709 to 947 s each on 16 vCPUs (AMD EPYC)."]}